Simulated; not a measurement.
{"formula": "AgCuF3", "space_group": "P6_3/mmc", "property": "band gap", "method": {"name": "HSE06, without phonons or spin–orbit coupling", "program": "dft", "known_error": "In our tests on 44 magnetic insulators of 3d metals, HSE06 missed the measured gap, mostly an edge of absorption, by 0.7 eV on average, and was usually too wide."}, "notes": ["Whether the gap is direct is judged in the zone of the magnetic cell, which is twice as large as the crystal's primitive cell and folds its bands.", "Excitations within a partly filled d shell can absorb light far below this gap.", "The remaining notes are on the crystal's structure and ground state.", "r²SCAN can choose the wrong magnetic order, or give one to a crystal that really has none."], "caution": "The crystal's structure or ground state is in some doubt; see the notes after the results.", "structure": {"cell": {"a": 3.567, "c": 12.639}, "sites": [["Ag", "2a", 0, 0, 0], ["Cu", "2c", "1/3", "2/3", 0.25], ["F", "2b", 0, 0, 0.25], ["F", "4f", "1/3", "2/3", 0.1036]], "relaxed_in": "r²SCAN", "starting_structure": "a calculated one from the Alexandria database"}, "values": {"band_gap_eV": 2.83, "gap_type": "direct", "least_direct_gap_eV": 2.83, "sizes_of_the_largest_moments_within_atomic_spheres_μB": {"Cu": 0.79}}, "ground_state": {"method": "r²SCAN", "program": "dft", "energy_above_hull_meV_per_atom": 56, "band_gap_eV": 0.82, "magnetic_order": "antiferromagnetic"}, "notes_on_the_results": {"notes": ["The remaining notes are on the crystal's structure and ground state.", "The crystal lies 56 meV per atom above another structure of this formula, one from the Materials Project in space group P-1."]}, "run_times": {"this_property": ["HSE06 single point with band energies (20 atoms, 24 k-points, bands at 5 k-points, spin-polarised): 1.9 min on 16 vCPUs (Intel Xeon)."]}}